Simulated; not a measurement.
{"material": "amorphous Si₆₆Mg₂₀Ge₁₄ oxide", "nominal_atomic_percent": {"Ge": 5.0, "Mg": 7.14, "O": 64.29, "Si": 23.57}, "how_its_cells_were_made": "The learned potential PET-MAD-S 1.6 cooled 6 melts of about 99 atoms (starting temperature 3700 to 4300 K) at 82 to 95 K/ps, with its pressure corrected to DFT's, to 45% of their starting temperature, and then to 300 K in a few ps. VASP, in r²SCAN+rVV10 without spin, then relaxed each glass's atoms and volume at 0 K. Springs kept the hot anions from pairing. So fast a quench leaves more disorder than a real glass has, and the composition may really crystallise or unmix.", "cell": "Number 3 of 6. One cell's values scatter about the glass's.", "atoms_in_the_cell": {"Ge": 5, "Mg": 7, "O": 63, "Si": 23}, "structure": {"method": "A learned potential's quench, last relaxed in r²SCAN+rVV10 by our DFT code.", "cubic_cell_side_angstrom": 11.595, "positions_angstrom": {"Ge": [[11.22, 2.75, 4.44], [9.59, 9.32, 2.83], [5.93, 3.05, 7.88], [0.8, 10.28, 9.75], [4.69, 4.03, 1.27]], "Mg": [[7.99, 10.57, 9.76], [11.2, 3.12, 9.63], [1.2, 2.17, 7.33], [1.01, 3.79, 1.26], [8.57, 11.42, 0.69], [2.78, 1.5, 4.84], [9.8, 2.0, 2.2]], "O": [[7.24, 8.86, 9.86], [0.43, 5.54, 0.78], [4.41, 5.53, 2.14], [1.1, 3.77, 8.53], [4.71, 6.59, 6.71], [10.79, 9.5, 1.61], [10.49, 0.75, 0.89], [5.3, 4.4, 11.31], [4.59, 10.45, 10.45], [8.94, 0.11, 8.59], [3.47, 1.28, 3.12], [7.86, 7.93, 5.05], [6.73, 3.91, 9.15], [6.55, 2.15, 4.15], [9.19, 7.15, 9.04], [4.59, 8.48, 8.6], [6.16, 9.49, 3.71], [8.3, 3.38, 2.58], [4.62, 3.99, 7.14], [10.41, 0.11, 6.34], [4.25, 10.86, 7.86], [0.18, 6.34, 8.72], [5.81, 2.82, 1.81], [1.62, 1.08, 1.31], [2.6, 5.77, 7.77], [5.91, 7.87, 1.64], [11.17, 1.62, 8.32], [11.41, 3.17, 2.77], [10.06, 1.41, 4.12], [8.57, 5.61, 3.88], [4.26, 0.85, 0.5], [6.87, 7.21, 7.9], [5.07, 1.65, 8.45], [6.87, 0.06, 11.11], [8.05, 9.59, 1.93], [9.69, 10.44, 4.13], [0.86, 0.2, 10.61], [5.68, 6.94, 4.04], [5.31, 0.76, 5.96], [10.25, 5.09, 10.43], [2.36, 9.72, 9.25], [7.09, 2.55, 6.69], [5.55, 10.42, 1.35], [9.45, 5.25, 1.32], [10.15, 3.78, 5.38], [7.93, 1.04, 2.08], [9.89, 4.79, 7.87], [4.75, 5.65, 9.18], [7.94, 0.35, 5.42], [0.27, 9.04, 10.82], [9.92, 7.76, 3.5], [5.67, 8.82, 6.13], [7.08, 6.22, 10.34], [1.03, 2.29, 5.31], [6.89, 5.52, 1.99], [0.49, 5.16, 6.41], [10.09, 7.43, 0.12], [9.89, 6.46, 5.87], [9.4, 10.06, 11.09], [3.13, 3.17, 1.25], [11.4, 10.55, 8.37], [0.25, 2.66, 11.39], [2.92, 1.3, 6.79]], "Si": [[0.35, 1.1, 0.25], [6.41, 9.34, 2.12], [7.07, 2.26, 2.63], [10.39, 0.22, 7.99], [1.12, 5.26, 7.92], [9.5, 0.16, 5.04], [3.18, 1.47, 1.58], [10.22, 5.94, 9.03], [10.47, 9.02, 0.05], [4.16, 5.45, 7.69], [5.47, 7.84, 7.41], [10.47, 5.03, 6.34], [5.37, 11.31, 11.59], [3.95, 9.88, 9.1], [6.3, 8.28, 4.76], [4.35, 0.74, 7.3], [10.57, 5.88, 0.32], [5.99, 5.08, 10.04], [8.34, 5.0, 2.42], [6.75, 1.42, 5.56], [7.6, 7.44, 9.35], [9.05, 6.96, 4.6], [5.69, 6.49, 2.47]]}}, "density": {"method": "The volume that VASP's r²SCAN+rVV10 gave after the learned potential's quench.", "known_error": "It was 4% from the measured density (root mean square) in 45 oxide glasses and dense films.", "caution": "Some of these results are doubtful; see the notes after them.", "g_per_cm3": 2.33, "notes_on_the_results": {"caution": ["In this cell, 10% of the volume lies over 2.2 Å from any atom, where another cell of this glass has 1%. Such holes can put the density, the conductivity and the dielectric constants far under a dense film's."]}}, "thermal_conductivity": {"method": "Calculated by the harmonic theory of Allen and Feldman, in r²SCAN+rVV10 without spin, by our plane-wave PAW DFT code. That relaxed the cell's atoms again at its volume, to 0.003 eV/Å, and found its force constants by perturbation theory, at 500 eV and Γ. They were interpolated to 4×4×4 wavevectors, with the long-ranged forces of the Born charges. A mode's diffusivity sums its couplings to the others by the heat flux, and we gave that sum's delta function a Gaussian's standard deviation of 1.4 meV, which is four spacings of the lower half of the modes. The modes have Bose–Einstein statistics, and the structure is frozen at every temperature. Anharmonicity, the long free paths of sound waves, any electrons' heat and a film's interfaces are left out.", "known_error": "It usually reads low, and it failed its check on films. For about 55 bulk oxide glasses at room temperature, it gave a median 0.8 of the measured value, and 0.65 to 1.1 for eight in ten. About a quarter of those were measured as diffusivities, which we multiplied by our own heat capacities. For 19 oxide and nitride films the median was 0.8 too, but that range was 0.5 to 1.6, and it predicted the changes between one laboratory's films no better than assuming none. In–Zn and In–Ga–Zn oxides read 0.45 to 0.75, and no oxide of Hf or Zr could be checked. Other temperatures are nearly unchecked, and the cold values can be much lower still, as Si₃N₄'s was at 100 K.", "at_300_k_w_per_m_k": 0.777, "along_x_y_and_z_at_300_k_w_per_m_k": [0.731, 0.747, 0.851], "by_temperature_w_per_m_k": {"100 K": 0.434, "150 K": 0.575, "200 K": 0.667, "250 K": 0.73, "300 K": 0.777, "400 K": 0.839, "500 K": 0.878, "600 K": 0.903}}, "dielectric_response": {"method": "Perturbation theory in r²SCAN+rVV10 by our DFT code, on a shifted 2×2×2 mesh, with the ions' part from the harmonic modes at Γ. One soft mode can dominate that part in a cell.", "known_error": "These weren't themselves checked against measurements. In 356 oxide cells both constants were a median 2% above those of a method in VASP, whose static constant erred by about 25% against measured oxides. That one was 1.6 to 1.8 times too high for five of nine films with much La or Zr, and only 0.4 to 0.6 of the four highest measured constants, those of Nb₂O₅, SrTa₂O₆, LaLuO₃ and a bismuth borate.", "electronic_dielectric_constant": 2.16, "static_dielectric_constant": 4.21, "mean_born_charges_e": {"Ge": 3.13, "Mg": 1.94, "O": -1.61, "Si": 3.13}}, "run_times": ["r²SCAN+rVV10 relaxation, perturbation theory with a field and Allen–Feldman sums in our DFT code (98 atoms): 934 s on 16 vCPUs (AMD EPYC)."]}